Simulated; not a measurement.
{"formula": "YAlCO", "space_group": "P6_3mc", "property": "Pockels effect", "method": {"name": "r²SCAN perturbation theory for χ⁽²⁾, the Raman tensors, the Born charges and the vibrations at Γ, in a clamped cell at 0 K and at low optical frequency", "program": "The DFT code, with our own scripts for combining those by Veithen, Gonze and Ghosez's formula", "known_error": "In our tests on ten bulk crystals with gaps over 1.5 eV in r²SCAN, a main entry was typically 16% from the measured one and 0.6 to 1.3 times it, but three or four times off against films of AlN and GaN, and other entries were rougher."}, "notes": ["r is in Voigt's notation, with x along a and z along c. Symmetry gives the entries that aren't listed, and all change sign in the inverted crystal.", "Each largest value is over all polarisations of the light and directions of the field. The field's sense, which isn't given, is the one that makes r positive, and its parts' signs follow that.", "A field E changes the refractive index n by −n³rE/2.", "The remaining notes are on the crystal's structure and ground state.", "The gap in r²SCAN is typically 20 to 30% too narrow, by our tests."], "values": {"largest_r_pm_per_V": 8.44, "largest_n3r_pm_per_V": 111, "largest_n3r_over_the_permittivity_along_the_field_pm_per_V": 7.58, "of_the_largest_r": {"light_polarised": "along c", "field": "along c", "electrons_part_pm_per_V": 3.89, "ions_part_pm_per_V": 4.55, "clamped_permittivity_along_the_field": 14.6, "vibrations_that_give_most": [{"frequency_cm-1": 312, "part_pm_per_V": 4.58, "kinetic_energy": "36% on Y, 28% on C, 21% on O and 15% on Al"}]}, "r_pm_per_V": {"r33": 8.44, "r51": -2.17, "r13": -1.07}, "electrons_parts_pm_per_V": {"r33": 3.89, "r51": -1.5, "r13": -1.15}, "ions_parts_pm_per_V": {"r33": 4.55, "r51": -0.66, "r13": 0.07}, "refractive_indices_for_light_polarised": {"across c": 2.703, "along c": 2.359}}, "structure": {"cell": {"a": 3.44, "c": 10.445}, "sites": [["Y", "2b", "1/3", "2/3", 0], ["Al", "2a", 0, 0, 0.2208], ["C", "2b", "1/3", "2/3", 0.65], ["O", "2a", 0, 0, 0.3929]], "relaxed_in": "r²SCAN", "starting_structure": "a calculated one, made by putting other elements into a structure from the Materials Project or the Crystallography Open Database and relaxing it with the learned potential PET-OMat"}, "ground_state": {"method": "r²SCAN", "program": "dft", "energy_above_hull_meV_per_atom": 23, "magnetic_order": "none"}, "notes_on_the_results": {"notes": ["The electrons' response keeps r²SCAN's own gap, which is about 1.8 eV on its k-mesh, though a mesh can miss the band edges. The cell is clamped, as above its acoustic resonances, so the part that a piezoelectric strain adds is left out.", "The product n³r is largest for about the same light and field as r.", "The ratio of n³r to the clamped permittivity along the field is largest for about the same light and field as r."]}, "run_times": {"this_property": ["r²SCAN DFPT Raman tensors and χ⁽²⁾ with their ground state (8 atoms, 147 k-points, 576-point k-mesh for the density and further k-points of its own for the field's response): 36 s on 16 vCPUs (AMD EPYC).", "r²SCAN DFPT Γ-point phonons, permittivity and Born charges with their ground state (8 atoms, 192 k-points, further k-points of its own for the field's response): 21 s on 16 vCPUs (Intel Xeon).", "Together these used 15 vCPU-minutes."]}}